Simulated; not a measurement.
{"formula": "BaRhGe", "space_group": "P2_1/c", "property": "relaxed structure and formation energy", "method": {"name": "r²SCAN", "program": "dft", "known_error": "On alloys and other crystals with few anions or none in our tests, it missed measured formation enthalpies by 0.05 eV per atom and volumes by 1.5% on average. Its competing phases and elements may have used any of our builds. Put on one zero, their energies agreed within 0.13 meV per atom in nine of ten, but about one magnetic run in fifty ended in another state."}, "notes": ["A learned potential took the relaxation's first steps, and DFT finished it. No distortion of lower symmetry was looked for, except any that an order of spins or orbitals brings, so the crystal may be unstable against one.", "The hull is built from a list of measured and predicted phases of these elements, in the same method. Most of those were relaxed by a learned potential and then loosely by DFT, which in a few left the potential's cell as it was.", "In our tests the cohesive energies of 22 transition metals missed by 0.4 eV per atom on average, and a compound carries its elements' errors in proportion.", "The states at the Fermi level are averaged over about 0.1 eV.", "The formation energy is relative to bcc Ba, fcc Rh and diamond Ge."], "values": {"formation_energy_eV_per_atom": -0.749, "energy_above_hull_meV_per_atom": 20, "cohesive_energy_eV_per_atom": 4.53, "band_gap_eV": 0.0, "states_at_fermi_level_per_eV_per_atom": 0.33, "unenhanced_sommerfeld_coefficient_mJ_per_K2_per_mol_of_atoms": 0.78, "density_g_per_cm3": 6.42, "volume_Å3_per_atom": 26.99, "magnetic_order": "none", "dimensions_of_bonding": 3, "is_polar": false, "nearest_neighbours_Å": {"Rh–Ge": 2.36, "Ba–Rh": 3.13}, "neighbours": {"Ba": "4 Rh (3 at 3.13 to 3.38 and 1 at 3.87 Å), 5 Ge at 3.50 to 3.62 Å and 1 Ba at 3.94 Å [2 more Ge at 4.01 to 4.08 Å]", "Rh": "3 Ge (1 at 2.36 and 2 at 2.41 Å), 1 Rh at 2.85 Å and 4 Ba (3 at 3.13 to 3.38 and 1 at 3.87 Å)", "Ge": "3 Rh (1 at 2.36 and 2 at 2.41 Å) and 5 Ba at 3.50 to 3.62 Å [2 more Ba at 4.01 to 4.08 Å]"}, "shortest_distances_of_other_pairs_Å": {"Ge–Ge": 3.89}, "lowest_mixture_of_other_formulas": [{"formula": "BaRh2Ge2", "space_group": "I4/mmm", "share_of_atoms": 0.741, "formation_energy_eV_per_atom": -0.824, "structure_is_from": "the Materials Project"}, {"formula": "Ba3Rh", "space_group": "C2/m", "share_of_atoms": 0.148, "formation_energy_eV_per_atom": -0.224, "structure_is_by_analogy": true}, {"formula": "Ba2Ge", "space_group": "Pnma", "share_of_atoms": 0.111, "formation_energy_eV_per_atom": -0.64, "structure_is_from": "the Materials Project"}], "energy_above_that_mixture_meV_per_atom": -34}, "structure": {"cell": {"a": 6.841, "b": 7.081, "c": 8.023, "beta": 123.56}, "sites": [["Ba", "4e", 0.1922, 0.1209, 0.3891], ["Rh", "4e", 0.3896, 0.6115, 0.3223], ["Ge", "4e", 0.3469, 0.6504, 0.5994]], "relaxed_in": "r²SCAN", "before_relaxation": {"source": "a guess, made by putting other elements into another crystal's structure, and relaxing or resizing it with learned potentials", "space_group": "P2_1/c", "cell": {"a": 6.713, "b": 6.929, "c": 8.076, "beta": 121.58}, "sites": [["Ba", "4e", 0.1916, 0.1305, 0.3941], ["Rh", "4e", 0.3889, 0.6119, 0.3271], ["Ge", "4e", 0.3323, 0.6467, 0.5977]]}}, "notes_on_the_results": {"notes": ["The crystal lies 20 meV per atom above another structure of this formula, one from OQMD in space group P4/nmm. That structure has a formation energy of −0.769 eV per atom and 28.9 Å³ per atom, and is listed with 6 atoms in its primitive cell. On its own mesh of k-points, that structure's gap is zero in r²SCAN.", "The relaxed crystal is itself among the listed phases, one built by analogy with a form of BaRhSn.", "No lower state came from starting with parallel spins."]}, "run_times": {"relaxation_and_ground_state": ["The learned potential PET-MAD, first guess at the structure, which DFT may not use (12 atoms): 9 s on 4 vCPUs (Intel Xeon).", "r²SCAN single point, 2 runs (12 atoms): 24 s (96 k-points, light settings) and 27 s (36 k-points, spin-polarised) on 4 vCPUs (Intel Xeon).", "r²SCAN single point, 3 runs (12 atoms): from 6 s to 18 s (both of those: 96 k-points, spin-polarised, light settings) on 16 vCPUs, summing to 41 s.", "r²SCAN relaxation (12 atoms, 120 k-points, 6 steps): 13 s on 16 vCPUs (AMD EPYC).", "r²SCAN single point with band energies (12 atoms, 150 k-points, bands at 222 k-points): 29 s on 16 vCPUs (Intel Xeon).", "Together these used 26 vCPU-minutes."]}}